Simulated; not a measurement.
{"formula": "Al(IO3)3", "space_group": "P6_3", "property": "orbital make-up of the electronic states", "method": {"name": "r²SCAN, with Löwdin's projections of the states", "program": "our DFT code", "known_error": "In our tests on 61 crystals, our DFT code and VASP agreed within 0.05 eV on a centre and 1 point on a share nine times in ten, but another choice of orbitals often changes a share by 10 to 60% of itself, and typically moves a centre by 0.1 eV, or by 0.3 for an early metal's d and 0.7 for a metal's p."}, "notes": ["Our DFT code projects the states on free atoms' orbitals, made orthogonal by Löwdin's method, and our own script averages over energy, so counts and shares are approximate.", "A shell's centre is the mean energy of the middle 80% of its filled states, over all its element's atoms, and its marks are the means around their 10% and 90% points. Its count includes its share of the bonds, so a formally empty shell has one too.", "What a shell has below the lowest energy that is counted, as in the 2s bands of N, O and F, is left out, so its count can be short.", "Energies are from the valence-band top, and states are counted down to −12 eV. A shell may have gaps between its marks, so its centre is a mean and needn't be a level. Weight in a distant band can pull a mark far out, and the centre too.", "The shares of the highest filled and the lowest empty state are means over any states that are degenerate with them. Those within 0.3 eV can differ, since a flatter band nearby can outweigh that state.", "The rest of the states lies in shells that aren't named, such as most elements' outer s, or in no orbital, as between the atoms.", "These states are calculated without spin–orbit coupling, which would split I 5p.", "The remaining notes are on the crystal's structure and ground state.", "The gap in r²SCAN is typically 20 to 30% too narrow, by our tests."], "values": {"filled_shells": {"Al 3p": {"electrons_per_atom": 0.7, "centre_eV": -4.58, "lower_mark_eV": -8.3, "upper_mark_eV": -1.9}, "I 5p": {"electrons_per_atom": 2.2, "centre_eV": -4.95, "lower_mark_eV": -7.2, "upper_mark_eV": -1.8}, "O 2p": {"electrons_per_atom": 5.0, "centre_eV": -2.25, "lower_mark_eV": -5.8, "upper_mark_eV": -0.4}}, "shares_within_0.3_eV_of_the_valence_band_top_percent": {"O 2p": 87, "I 5p": 5, "the rest": 8}, "shares_within_0.3_eV_of_the_conduction_band_bottom_percent": {"I 5p": 55, "O 2p": 30, "Al 3p": 1, "the rest": 14}, "shares_of_the_highest_filled_state_percent": {"O 2p": 86, "I 5p": 5, "the rest": 9}, "shares_of_the_lowest_empty_state_percent": {"I 5p": 57, "O 2p": 26, "Al 3p": 1, "the rest": 16}}, "structure": {"cell": {"a": 9.018, "c": 5.25}, "sites": [["Al", "2b", "1/3", "2/3", 0], ["I", "6c", 0.0226, 0.3355, 0.6416], ["O", "6c", 0.0423, 0.2161, 0.8982], ["O", "6c", 0.132, 0.5498, 0.7941], ["O", "6c", 0.1935, 0.7103, 0.2218]], "relaxed_in": "r²SCAN", "starting_structure": "a calculated one from the Materials Project"}, "ground_state": {"method": "r²SCAN", "program": "our DFT code", "energy_above_hull_meV_per_atom": 0, "magnetic_order": "none"}, "notes_on_the_results": {"notes": ["The remaining notes are on the crystal's structure and ground state.", "An estimate puts this formula's other structure higher. It rests on a stored DFT result in our DFT code's r²SCAN+rVV10, shifted by a fit to the scale of our DFT code's r²SCAN. Only the shift depends on a structure that a learned potential relaxed."]}, "run_times": {"this_property": ["Our DFT code, r²SCAN single point with density of states (26 atoms, 80 k-points, 539-point k-mesh for the density of states): 45 s on 16 vCPUs (AMD EPYC)."]}}